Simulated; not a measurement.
{"formula": "Ba2Pd4In3Sb", "space_group": "P-4m2", "property": "Mössbauer parameters", "of": {"nucleus": "121Sb"}, "method": {"name": "r²SCAN", "program": "dft", "known_error": "In our tests its isomer shifts missed 16 measured ones by 0.5 mm/s on average, and its quadrupole couplings missed 83 measured ones of various elements, three of them Sb's, by 10% in the median."}, "notes": ["The parameters are for atoms at rest. Velocities are for the γ ray of 37.13 keV. The coupling is eQVzz, for the ground level's tabulated quadrupole moment Q of −543 mb (Stone, IAEA, INDC(NDS)-0833, 2021).", "The isomer shift is against InSb, from the density at the nucleus by a straight line that is fitted to the measured shifts of 16 sites. In our tests that line put InSb itself at +0.47 mm/s, and not at zero. How well it ranks similar crystals hasn't been tested.", "Spin–orbit coupling is left out, which can move the gradients at and beside In and Sb. In our tests it moved some heavy elements' by next to nothing, and Bi's in Bi₂Se₃ by over half."], "structure": {"cell": {"a": 4.838, "c": 10.556}, "sites": [["Ba", "2g", 0, 0.5, 0.2422], ["Pd", "1a", 0, 0, 0], ["Pd", "1b", 0.5, 0.5, 0], ["Pd", "2g", 0, 0.5, 0.6226], ["In", "1c", 0.5, 0.5, 0.5], ["In", "2g", 0, 0.5, 0.8829], ["Sb", "1d", 0, 0, 0.5]], "relaxed_in": "r²SCAN", "starting_structure": "a calculated one from the Alexandria database"}, "values": {"sites": {"Sb": {"isomer_shift_mm_per_s": 0.43, "quadrupole_coupling_mm_per_s": 6.31, "Vzz_1e21_V_per_m2": -14.4, "asymmetry": 0, "Vzz_axis": "along c"}}}, "ground_state": {"method": "r²SCAN", "program": "dft", "energy_above_hull_meV_per_atom": 79, "magnetic_order": "none"}, "notes_on_the_results": {"notes": ["By Löwdin's projections, Sb's valence shell holds 1.55 s and 3.39 p electrons, of which the p orbital along the axis of Vzz holds 1.23 electrons, and the two across it 1.08 each on average. These counts move charge from anions to cations, so they compare only between sites with like neighbours, and to about 0.03 electron. In our tests an imbalance of under 0.2 electron followed the gradient poorly. In a few test crystals an s electron was worth about −19 mm/s of shift, and a p electron +1."]}, "run_times": {"this_property": ["r²SCAN single point with electric field gradients, 2 runs (10 atoms): 19 s (768 k-points) and 27 s (1,620 k-points) on 16 vCPUs (AMD EPYC).", "r²SCAN single point (10 atoms, 384 k-points): 58 s on 4 vCPUs (AMD EPYC).", "Together these used 16 vCPU-minutes."]}}